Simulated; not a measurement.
{"formula": "BaPdAuSn2", "space_group": "P4/nmm", "property": "relaxed structure and formation energy", "method": {"name": "r²SCAN", "program": "dft", "known_error": "On alloys and other crystals with few anions or none in our tests, it missed measured formation enthalpies by 0.05 eV per atom and volumes by 1.5% on average. Its competing phases and elements may have used any of our builds. Put on one zero, their energies agreed within 0.13 meV per atom in nine of ten, but about one magnetic run in fifty ended in another state."}, "notes": ["A learned potential took the relaxation's first steps, and DFT finished it. No distortion of lower symmetry was looked for, except any that an order of spins or orbitals brings, so the crystal may be unstable against one.", "The values with spin–orbit coupling rest on a further run, with no atom moved. All the others leave it out.", "The hull is built from a list of measured and predicted phases of these elements, in the same method. Most of those were relaxed by a learned potential and then loosely by DFT, which in a few left the potential's cell as it was.", "In our tests the cohesive energies of 22 transition metals missed by 0.4 eV per atom on average, and a compound carries its elements' errors in proportion.", "The states at the Fermi level are averaged over about 0.1 eV.", "A label such as Sn1 counts that element's sites, in the structure's order.", "The formation energy is relative to bcc Ba, fcc Pd (ferromagnetic in r²SCAN, unlike the real metal; the moments lower that metal by about 10 meV per Pd atom), fcc Au and grey Sn.", "r²SCAN puts grey tin, the reference for Sn, about 0.1 eV per atom too far below white tin, the metal (against the real difference in Mehl et al., arXiv:2010.07168). So a metal's formation energy can be about 0.1 eV too high for each Sn atom, as our fit to measured intermetallics also finds, with a wide scatter. That changes its energy above the hull only where elemental Sn is a competing phase."], "values": {"formation_energy_eV_per_atom": -0.7, "energy_above_hull_meV_per_atom": 0, "cohesive_energy_eV_per_atom": 3.92, "band_gap_eV": 0.0, "states_at_fermi_level_per_eV_per_atom": 0.49, "unenhanced_sommerfeld_coefficient_mJ_per_K2_per_mol_of_atoms": 1.17, "density_g_per_cm3": 8.83, "volume_Å3_per_atom": 25.51, "magnetic_order": "none", "formation_energy_with_spin_orbit_eV_per_atom": -0.704, "band_gap_with_spin_orbit_eV": 0.0, "states_at_fermi_level_with_spin_orbit_per_eV_per_atom": 0.49, "dimensions_of_bonding": 3, "is_polar": false, "nearest_neighbours_Å": {"Pd–Sn": 2.68, "Au–Sn": 2.79, "Ba–Pd": 3.6}, "neighbours": {"Ba": "4 Pd at 3.60 Å, 4 Au at 3.65 Å and 9 Sn (4 at 3.71, 4 at 3.72 and 1 at 3.86 Å)", "Pd": "4 Sn at 2.68 Å, 4 Pd at 3.41 Å and 4 Ba at 3.60 Å", "Au": "5 Sn (1 at 2.79 and 4 at 2.85 Å) and 4 Ba at 3.65 Å", "Sn1": "4 Au at 2.85 Å, 4 Sn at 3.41 Å and 4 Ba at 3.71 Å [distorted cuboctahedron]", "Sn2": "4 Pd at 2.68 Å, 1 Au at 2.79 Å and 5 Ba (4 at 3.72 and 1 at 3.86 Å)"}, "lowest_mixture_of_other_formulas": [{"formula": "BaPd2Sn2", "space_group": "P2_1/m", "share_of_atoms": 0.5, "formation_energy_eV_per_atom": -0.752, "structure_is_from": "OQMD"}, {"formula": "BaAu2Sn2", "space_group": "P4/nmm", "share_of_atoms": 0.5, "formation_energy_eV_per_atom": -0.641}], "energy_above_that_mixture_meV_per_atom": -3}, "structure": {"origin_choice": 2, "cell": {"a": 4.817, "c": 10.997}, "sites": [["Ba", "2c", 0.25, 0.25, 0.2434], ["Pd", "2a", 0.75, 0.25, 0], ["Au", "2c", 0.25, 0.25, 0.6383], ["Sn", "2b", 0.75, 0.25, 0.5], ["Sn", "2c", 0.25, 0.25, 0.8922]], "relaxed_in": "r²SCAN", "before_relaxation": {"source": "a calculated one from the Open Quantum Materials Database", "space_group": "P4/nmm", "origin_choice": 2, "cell": {"a": 4.852, "c": 11.03}, "sites": [["Ba", "2c", 0.25, 0.25, 0.2434], ["Pd", "2a", 0.75, 0.25, 0], ["Au", "2c", 0.25, 0.25, 0.6378], ["Sn", "2b", 0.75, 0.25, 0.5], ["Sn", "2c", 0.25, 0.25, 0.8915]]}}, "notes_on_the_results": {"notes": ["Another structure of this formula, one from OQMD in space group P4/nmm too, lies 4 meV per atom above the crystal, which counts as a tie, and has nearly the same volume.", "The relaxed crystal is itself among the listed phases, one from OQMD.", "No lower state came from starting with parallel or opposed spins."]}, "run_times": {"relaxation_and_ground_state": ["The learned potential PET-MAD, first guess at the structure, which DFT may not use (10 atoms): 15 s on 4 vCPUs (AMD EPYC).", "r²SCAN single point, 7 runs (10 atoms): from 12 s (128 k-points, light settings) to 25 s (128 k-points, spin-polarised, light settings) on 4 vCPUs (AMD EPYC), summing to 2.4 min.", "r²SCAN single point, 3 runs (20 atoms, 64 k-points, spin-polarised, light settings): 15 to 19 s each on 16 vCPUs (AMD EPYC), summing to 51 s.", "r²SCAN relaxation (10 atoms, 144 k-points, 4 steps): 24 s on 4 vCPUs (AMD EPYC).", "r²SCAN relaxation (10 atoms, 384 k-points, 4 steps): 12 s on 16 vCPUs (AMD EPYC).", "r²SCAN single point with band energies (10 atoms, 192 k-points, bands at 101 k-points): 14 s on 16 vCPUs (AMD EPYC).", "r²SCAN single point with density of states (10 atoms, 72 k-points, 576-point k-mesh for the density of states): 27 s on 4 vCPUs (AMD EPYC).", "r²SCAN+SOC single point with density of states (10 atoms, 72 k-points, 576-point k-mesh for the density of states): 28 s on 16 vCPUs (AMD EPYC).", "Together these used 42 vCPU-minutes."]}}